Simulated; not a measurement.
{"subject": "A step of wet etching: the Si–Si bond of Si(OH)₃–SiH₂OH, attacked in water by peracetic acid, as an oxidant, with 3 further water molecules", "context": "The cluster is a free molecule that stands for one site of silicon, with no lattice to hold it. The etchant is met in mixtures of HF, H₂O₂ and acetic acid. Clusters and etchants are crossed systematically, so this needn't be a workable etch, and one step's rate isn't a film's etch rate.", "cluster_smiles": "O[Si:1](O)(O)[SiH2:2]O", "etchant_smiles": "[OH:3][O:4]C(C)=O", "numbered_atoms": "1 is the centre, 2 leaves it, and 3 or an atom like it attacks, and parts from 4. Protons on N, O, S and halogens are free to move, so the names are of the starting forms.", "total_charge": 0, "method": {"search": "A learned potential (OrbMol-v2), with a correction for the solvent that we fitted to DFT, searched at random for the complexes, intermediates and saddles, with protons passing directly or by way of the other molecules. It kept only paths on which the named etchant breaks the named bond, though a water may bind the centre too, and which leave the cluster's other bonds whole. So an attack by another of the molecules, on another bond or on a capping group may be faster. Most of that search ran on a quicker network that we taught to copy the potential, which then refined the lowest. All structures are closed shells, so no path by way of radicals, or of the solid's own electrons and holes, was searched.", "structures_and_vibrations": "B3LYP-D4 in PySCF, in a C-PCM continuum of water with SMD's radii (but at least 2 Å for metals), then converged the lowest candidates, followed each saddle downhill to both its ends by relaxations in short steps, and gave the vibrations, by differences of its forces. Its basis is def2-SVP on H to F, and def2-TZVP on heavier atoms without the main groups' f functions, with diffuse functions on N, chalcogens and halogens. Every structure, vibration and energy here is from DFT or beyond. ", "energies": "Final energies are single points by PySCF, in the def2-TZVPD basis with density fitting, in SMD's continuum of water at 25 °C, with SMD18's radii for Br and I and at least 2 Å for each metal. Elements past Kr have def2's scalar-relativistic core potentials, and there is no other relativity, no spin–orbit coupling and no counterpoise correction. The second continuum is C-PCM, with 1.2 times the van der Waals radii (1.32 Å for H, and at least 2.4 Å for metals) and no surface tensions. The values in a vacuum are on the same structures. There most ions with two or more negative charges don't bind their last electrons, which only the basis holds in. CCSD(T) is a composite estimate of its basis limit in a vacuum, with ωB97M-V's solvation energy added: Hartree–Fock in quadruple zeta, MP2's correlation extrapolated from triple and quadruple zeta (both by PySCF), and Psi4's DLPNO-CCSD(T) less its local MP2 in triple zeta, with its normal cut-offs, but for a tight one on pairs and looser ones on triples. The bases are jun-cc-pV(n+d)Z for H, B to F and Al to Cl, cc-pwCVnZ for the d block, and aug-cc-pwCVnZ less its highest diffuse shell for the heavier p block, with core potentials from Cu on. The d block's outer cores and the heavier p block's d shells are correlated, and other cores are frozen. On 14 small reactions of ours, the local approximation was 0.014 eV (0.6% of their mean size) from canonical CCSD(T) on average, and at most 0.04 eV (3%), and bound every complex a little too weakly.", "charges_and_bond_orders": "Charges, Wiberg's bond orders (both in intrinsic atomic orbitals) and frontier levels are ωB97M-V's in SMD. Atoms are numbered by their lines in that point's own structure, and angles are in degrees.", "free_energies": "A free energy adds to each method's energy the zero-point and thermal terms of a rigid rotor and harmonic oscillator, with Grimme's free-rotor entropy for soft modes, at 1 mol/L. Each state is the lowest arrangement that was found for it, with no symmetry number or entropy of conformers, so values are for one bond. Changes of conformer and of hydrogen bonds, the moves of protons away from an intermediate's centre or within the reactants' and products' complexes, and a metal's uptake of water are all taken to be fast.", "barriers_and_rates": "The barrier is the largest rise in free energy along the path, from the separate reactants, their complex, or any intermediate that is reached before that rise's top. B3LYP-D4, with estimated thermal terms, judges which minima off the path are so reached. But where such a minimum seemed deep enough to raise the barrier, and its way in lay within about 30 kJ/mol of that top, ωB97M-V at 25 °C settles it for all methods. Every method's barrier is along the path that is lowest by ωB97M-V, which needn't be its own lowest. Rates are Eyring's, with no tunnelling or recrossing. The continuum is that of pure water at 25 °C at every temperature, which is a rough stand-in for a hot or concentrated bath, and its own entropy is counted in the energy. Bringing molecules together costs a gas's entropy here, so a barrier from the separate reactants probably grows too fast with temperature, by roughly 15 kJ/mol in 100 K, and these rates give no reliable activation energy."}, "known_errors": "These calculations missed their check against measurements, in every method. On 31 measured rates of molecules in water, ωB97M-V's barriers are 13 kJ/mol (17%) off on average, which is over a hundredfold in rate. It orders 49 of 53 clearly different pairs of molecules' rates rightly, but its differences are about as far off as the measured ones are large. Against 19 etch rates of Si, Ge and their compounds, each taken as one site's barrier, it's 27 kJ/mol (30%) off, and orders only 16 of 21 clear pairs rightly, so it doesn't predict selectivities. Its 22 activation energies are 30 kJ/mol (51%) too low on average. No molecule tested an oxidation, fluoride's attack on Si, or any bond of Si or Ge but Si–O, and nothing tested HfO₂, ZrO₂, a low-k film or any III–V compound but AlN. For Si–Si and Si–H bonds, ωB97M-V's barriers are 4 kJ/mol (5%) off on average against five etch rates of silicon, in baths with no oxidant. In our oxidations by peroxides, ωB97M-V is on average 14 kJ/mol (about 12% of the barrier) above CCSD(T) at 100 highest saddles whose O–O is over 1.7 Å, by up to 49, but on average level with it at 292 shorter ones. So a barrier with a long O–O is probably too high, and its choice between two mechanisms with unlike O–O lengths is unreliable. The products' complex is the lowest oxidised form that was found, which may lie further steps beyond the last saddle. In our own tests, three new searches in place of the one, with an earlier and less thorough way of following them up, moved 102 barriers by 4 kJ/mol (6%) on average, 13 of them by over 10, and by at most 26. Converging and vibrating the structures again in a triple-zeta basis on every atom moved 21 smaller cases' barriers by 1.2 kJ/mol (1.4%) on average, and by at most 4. The forces leave out the grid's response. Adding it, on a finer grid, moved 34 structures' free energies by 0.3 kJ/mol on average (0.4% of a typical barrier), and by at most 3.", "separate_reactants": {"about": "The zero of every level is the cluster alone at 1 mol/L, and the etchant together with its waters at 1 mol/L, each in the continuum.", "cluster": {"centre": "Si3", "centre's_charge": 1.54, "centre's_neighbours": [{"atoms": "Si3–Si2", "group": "SiH₂(O), which leaves", "length_ang": 2.342, "bond_order": 0.88, "charge": 0.78}, {"atoms": "Si3–O4", "group": "OH", "length_ang": 1.648, "bond_order": 0.74, "charge": -0.91, "hydrogen_bonds_accepted": 0, "angle_from_the_leaving_atom": 114}, {"atoms": "Si3–O5", "group": "OH", "length_ang": 1.648, "bond_order": 0.74, "charge": -0.91, "hydrogen_bonds_accepted": 0, "angle_from_the_leaving_atom": 113}, {"atoms": "Si3–O6", "group": "OH", "length_ang": 1.647, "bond_order": 0.77, "charge": -0.91, "hydrogen_bonds_accepted": 0, "angle_from_the_leaving_atom": 105}], "highest_filled_eV": -10.023, "lowest_empty_eV": 0.666}, "etchant_with_its_waters": {"molecules": "C₂H₄O₃ + 3 H₂O", "highest_filled_eV": -11.032}}, "mechanism": "oxidation in several steps", "lowest_path_found": [{"point": "the reactants' complex", "molecules": "Si₂H₆O₄ + C₂H₄O₃ + 3 H₂O", "free_energy_at_25_C_kJ_per_mol": {"ωB97M-V": 12.4, "PBE0-D3(BJ)": 5.5, "r²SCAN-D4": 3.3, "LC-ωPBE-D3(BJ)": 13.8, "ωB97M-V in C-PCM": 14.5}, "energy_without_thermal_terms_by_ωB97M-V_kJ_per_mol": -54.3, "centre": "Si2", "centre's_charge": 1.52, "centre's_neighbours": [{"atoms": "Si2–Si5", "group": "SiH₂(O), which leaves", "length_ang": 2.354, "bond_order": 0.85, "charge": 0.74}, {"atoms": "Si2–O1", "group": "OH", "length_ang": 1.638, "bond_order": 0.77, "charge": -0.94, "hydrogen_bonds_accepted": 0, "angle_from_the_leaving_atom": 112}, {"atoms": "Si2–O3", "group": "OH", "length_ang": 1.648, "bond_order": 0.74, "charge": -0.93, "hydrogen_bonds_accepted": 0, "angle_from_the_leaving_atom": 112}, {"atoms": "Si2–O4", "group": "OH", "length_ang": 1.653, "bond_order": 0.73, "charge": -0.92, "hydrogen_bonds_accepted": 0, "angle_from_the_leaving_atom": 110}]}, {"point": "saddle 1", "what": "Between the two ends of its descents, Si5–O7 forms.", "unstable_mode_per_cm": "35i", "that_mode_mostly_changes": ["Si5–O7"], "free_energy_at_25_C_kJ_per_mol": {"ωB97M-V": 84.9, "PBE0-D3(BJ)": 73.6, "r²SCAN-D4": 68.7, "LC-ωPBE-D3(BJ)": 84.5, "ωB97M-V in C-PCM": 98.2}, "energy_without_thermal_terms_by_ωB97M-V_kJ_per_mol": 17.5, "centre": "Si2", "centre's_charge": 1.53, "centre's_neighbours": [{"atoms": "Si2–Si5", "group": "SiH₂(O), which leaves", "length_ang": 2.35, "bond_order": 0.85, "charge": 0.73}, {"atoms": "Si2–O1", "group": "OH", "length_ang": 1.637, "bond_order": 0.77, "charge": -0.95, "hydrogen_bonds_accepted": 0, "angle_from_the_leaving_atom": 114}, {"atoms": "Si2–O3", "group": "OH", "length_ang": 1.668, "bond_order": 0.67, "charge": -0.89, "hydrogen_bonds_accepted": 1, "angle_from_the_leaving_atom": 107}, {"atoms": "Si2–O4", "group": "OH", "length_ang": 1.647, "bond_order": 0.75, "charge": -0.91, "hydrogen_bonds_accepted": 0, "angle_from_the_leaving_atom": 113}], "other_changing_bonds": [{"atoms": "Si5–O7", "length_ang": 3.168, "bond_order": 0.04}]}, {"point": "intermediate 1", "what": "an intermediate with the bond whole", "molecules": "Si₂C₂H₉O₇⁻ + H₃O⁺ + 2 H₂O", "free_energy_at_25_C_kJ_per_mol": {"ωB97M-V": 50.5, "PBE0-D3(BJ)": 43.5, "r²SCAN-D4": 36.0, "LC-ωPBE-D3(BJ)": 52.1, "ωB97M-V in C-PCM": 55.7}, "energy_without_thermal_terms_by_ωB97M-V_kJ_per_mol": -18.5, "centre": "Si2", "centre's_charge": 1.49, "centre's_neighbours": [{"atoms": "Si2–Si5", "group": "SiH₂(O)(O), which leaves", "length_ang": 2.346, "bond_order": 0.84, "charge": 0.76}, {"atoms": "Si2–O1", "group": "OH", "length_ang": 1.663, "bond_order": 0.7, "charge": -0.91, "hydrogen_bonds_accepted": 1, "angle_from_the_leaving_atom": 105}, {"atoms": "Si2–O3", "group": "OH", "length_ang": 1.659, "bond_order": 0.73, "charge": -0.92, "hydrogen_bonds_accepted": 0, "angle_from_the_leaving_atom": 115}, {"atoms": "Si2–O4", "group": "OH", "length_ang": 1.665, "bond_order": 0.7, "charge": -0.88, "hydrogen_bonds_accepted": 1, "angle_from_the_leaving_atom": 120}], "imaginary_modes_counted_as_real_per_cm": ["7i"]}, {"point": "saddle 2", "what": "Between the two ends of its descents, Si2–O7 forms, Si2–Si5 breaks and O7–O8 breaks.", "unstable_mode_per_cm": "412i", "that_mode_mostly_changes": ["O7–O8", "Si2–O7", "Si5–O7"], "free_energy_at_25_C_kJ_per_mol": {"ωB97M-V": 70.4, "PBE0-D3(BJ)": 55.8, "r²SCAN-D4": 31.1, "LC-ωPBE-D3(BJ)": 84.0, "ωB97M-V in C-PCM": 73.5}, "energy_without_thermal_terms_by_ωB97M-V_kJ_per_mol": 0.3, "centre": "Si2", "centre's_charge": 1.5, "centre's_neighbours": [{"atoms": "Si2–Si5", "group": "SiH₂(O)(O), which leaves", "length_ang": 2.409, "bond_order": 0.69, "charge": 0.85}, {"atoms": "Si2–O1", "group": "OH", "length_ang": 1.664, "bond_order": 0.7, "charge": -0.91, "hydrogen_bonds_accepted": 1, "angle_from_the_leaving_atom": 105}, {"atoms": "Si2–O3", "group": "OH", "length_ang": 1.66, "bond_order": 0.73, "charge": -0.92, "hydrogen_bonds_accepted": 0, "angle_from_the_leaving_atom": 119}, {"atoms": "Si2–O4", "group": "OH", "length_ang": 1.674, "bond_order": 0.67, "charge": -0.88, "hydrogen_bonds_accepted": 1, "angle_from_the_leaving_atom": 116}, {"atoms": "Si2–O7", "group": "O(O)(Si)", "length_ang": 2.274, "bond_order": 0.23, "charge": -0.56, "hydrogen_bonds_accepted": 0, "angle_from_the_leaving_atom": 46}], "other_changing_bonds": [{"atoms": "Si5–O7", "length_ang": 1.832, "bond_order": 0.49}, {"atoms": "O7–O8", "length_ang": 1.567, "bond_order": 0.76}]}, {"point": "the products' complex", "molecules": "Si₂H₆O₅ + C₂H₄O₂ + 3 H₂O", "free_energy_at_25_C_kJ_per_mol": {"ωB97M-V": -576.6, "PBE0-D3(BJ)": -558.3, "r²SCAN-D4": -570.0, "LC-ωPBE-D3(BJ)": -565.2, "ωB97M-V in C-PCM": -574.9}, "energy_without_thermal_terms_by_ωB97M-V_kJ_per_mol": -654.1, "centre": "Si2", "centre's_charge": 1.95, "centre's_neighbours": [{"atoms": "Si2–Si5", "group": "SiH₂(O)(O), which leaves", "length_ang": 3.155, "bond_order": 0, "charge": 1.39}, {"atoms": "Si2–O1", "group": "OH", "length_ang": 1.635, "bond_order": 0.75, "charge": -0.91, "hydrogen_bonds_accepted": 0}, {"atoms": "Si2–O3", "group": "OH", "length_ang": 1.632, "bond_order": 0.75, "charge": -0.92, "hydrogen_bonds_accepted": 1}, {"atoms": "Si2–O4", "group": "OH", "length_ang": 1.631, "bond_order": 0.77, "charge": -0.94, "hydrogen_bonds_accepted": 0}, {"atoms": "Si2–O7", "group": "O(Si)", "length_ang": 1.632, "bond_order": 0.71, "charge": -1.02, "hydrogen_bonds_accepted": 0}]}], "barrier": {"at_25_C_kJ_per_mol": {"ωB97M-V": 84.9, "PBE0-D3(BJ)": 73.6, "r²SCAN-D4": 68.7, "LC-ωPBE-D3(BJ)": 84.5, "ωB97M-V in C-PCM": 98.2}, "range_over_the_methods_kJ_per_mol": 29.5, "that_range_as_percent_of_ωB97M-V's_barrier": 35, "by_ωB97M-V_it_runs": "from the separate reactants to saddle 1", "its_parts_by_ωB97M-V_kJ_per_mol": {"energy_in_a_vacuum": 57.3, "the_continuum": -39.8, "zero_point_energy": 9.7, "thermal_enthalpy": -4.8, "minus_T_times_entropy": 62.6}, "the_same_rise_by_the_structures'_B3LYP-D4_kJ_per_mol": 63.7}, "rates": [{"celsius": 25, "barrier_by_ωB97M-V_kJ_per_mol": 84.9, "log10_of_the_rate_per_second_with_1_mol_per_L_of_etchant": {"ωB97M-V": -2.1, "PBE0-D3(BJ)": -0.1, "r²SCAN-D4": 0.8, "LC-ωPBE-D3(BJ)": -2.0, "ωB97M-V in C-PCM": -4.4}, "log10_of_the_dilute_rate_constant_from_the_separate_reactants_by_ωB97M-V_L_per_mol_s": -2.1}, {"celsius": 80, "barrier_by_ωB97M-V_kJ_per_mol": 96.7, "log10_of_the_rate_per_second_with_1_mol_per_L_of_etchant": {"ωB97M-V": -1.4, "PBE0-D3(BJ)": 0.2, "r²SCAN-D4": 1.0, "LC-ωPBE-D3(BJ)": -1.4, "ωB97M-V in C-PCM": -3.4}}], "net_reaction": {"about": "That bond's reaction with the neutral reagent, between separate molecules in the continuum with no explicit water, each at 1 mol/L but for water, which is pure. The path's own products may differ from these, as by taking up water. Against eight measured equilibria, ωB97M-V's net reactions are 28 kJ/mol (109%) too favourable for the four in which HF replaces a borate's OH, and 6 (47%) off on average for the rest.", "smiles": "CC(=O)OO + O[SiH2][Si](O)(O)O >> CC(=O)O + O[SiH2]O[Si](O)(O)O", "free_energy_at_25_C_kJ_per_mol": {"ωB97M-V": -585.9, "PBE0-D3(BJ)": -558.0, "r²SCAN-D4": -567.7, "LC-ωPBE-D3(BJ)": -574.6, "CCSD(T)": -594.0, "ωB97M-V in C-PCM": -586.2}, "energy_without_thermal_terms_by_ωB97M-V_kJ_per_mol": -595.3}, "other_saddles_or_held_points": {"about": "These are the structures' own B3LYP-D4 energies, with no thermal terms, above the reactants' complex. None is on the paths above.", "list": [{"between": ["the products' complex", "an intermediate with the bond whole"], "is_a_saddle": true, "energy_kJ_per_mol": 40.7, "changing_bonds_ang": ["Si–Si 2.42", "Si–O 2.30", "Si–O 1.93", "O–H 1.02", "O–O 1.61", "O–H 1.57"]}, {"between": ["the products' complex", "an adduct"], "is_a_saddle": true, "energy_kJ_per_mol": 50.2, "changing_bonds_ang": ["Si–Si 2.43", "O–H 1.04", "Si–O 2.52", "O–O 1.63", "O–H 1.49"]}, {"between": ["the reactants' complex", "an intermediate with the bond whole"], "is_a_saddle": true, "energy_kJ_per_mol": 74.5, "changing_bonds_ang": ["Si–O 2.92", "O–H 1.55", "O–H 1.80", "O–H 1.03", "O–H 1.08", "O–H 1.41"]}, {"between": ["the reactants' complex", "the products' complex"], "is_a_saddle": true, "energy_kJ_per_mol": 82.5, "changing_bonds_ang": ["Si–Si 2.45", "Si–O 2.65", "Si–O 2.10", "O–O 1.67", "O–H 1.03", "O–H 1.57"]}, {"between": ["the reactants' complex", "an adduct"], "is_a_saddle": true, "energy_kJ_per_mol": 88.8, "changing_bonds_ang": ["Si–O 2.48"]}]}, "starts_in_the_search": 6167, "series": ["Si(OH)₃ bound to a substituted Si, in which what changes is the group that leaves", "Si(OH)₃–SiH₂OH with each etchant"], "structures_ang": {"the separate cluster": ["O -0.403 1.040 -2.103", "Si -0.522 1.294 -0.459", "Si 0.334 -0.631 0.563", "O 1.920 -0.912 0.215", "O 0.405 -0.505 2.205", "O -0.640 -1.862 0.066", "H -0.718 1.735 -2.702", "H -1.938 1.532 -0.065", "H 0.263 2.492 -0.055", "H 2.176 -1.027 -0.712", "H -0.420 -0.385 2.699", "H -0.454 -2.773 0.347"], "the reactants' complex": ["O -0.138 1.025 -1.528", "Si 0.269 -0.459 -2.089", "O 1.780 -0.903 -1.601", "O 0.472 -0.367 -3.727", "Si -1.345 -2.091 -1.567", "O -1.725 -2.149 0.054", "O 0.318 1.219 2.566", "O 1.332 1.979 1.903", "C 2.140 1.230 1.131", "C 3.160 2.072 0.435", "O 2.019 0.023 1.012", "O -3.469 -0.334 1.095", "O -1.549 1.496 0.745", "O 0.211 -1.932 1.852", "H -0.667 1.152 -0.699", "H 2.021 -0.685 -0.678", "H -0.298 -0.140 -4.269", "H -0.866 -3.424 -2.034", "H -2.625 -1.806 -2.265", "H -0.980 -2.090 0.720", "H -0.452 1.311 1.914", "H 2.905 2.080 -0.637", "H 3.176 3.100 0.816", "H 4.145 1.598 0.550", "H -4.241 -0.237 0.517", "H -2.938 -1.070 0.701", "H -1.918 2.393 0.736", "H -2.325 0.879 0.873", "H 0.791 -1.168 1.640", "H 0.798 -2.703 1.833"], "saddle 1": ["O 2.959 -1.272 0.567", "Si 1.640 -1.463 -0.382", "O 1.197 -0.013 -1.081", "O 2.139 -2.450 -1.602", "Si -0.243 -2.284 0.759", "O -1.143 -3.274 -0.276", "O 1.495 -0.153 2.333", "O 1.438 1.233 2.706", "C 0.803 2.038 1.879", "C 0.711 3.443 2.395", "O 0.325 1.679 0.799", "O -1.015 0.316 -2.438", "O -1.854 2.115 -0.818", "O -2.359 -1.846 -2.282", "H 2.655 -0.719 1.359", "H 0.933 0.653 -0.391", "H 1.499 -2.724 -2.277", "H 0.106 -3.047 1.986", "H -1.208 -1.214 1.095", "H -0.709 -4.058 -0.647", "H -1.977 -2.413 -1.567", "H 1.225 3.564 3.356", "H -0.354 3.699 2.508", "H 1.142 4.123 1.645", "H -1.585 -0.545 -2.358", "H -0.116 0.122 -2.016", "H -1.105 2.138 -0.177", "H -1.892 3.002 -1.208", "H -1.423 1.047 -1.836", "H -3.284 -1.698 -2.031"], "intermediate 1": ["O 1.252 0.714 -0.999", "Si 1.537 -0.818 -0.418", "O 3.099 -0.997 0.112", "O 1.505 -1.725 -1.813", "Si -0.096 -1.164 1.231", "O -1.245 -2.232 0.319", "O 1.170 0.104 2.031", "O 0.570 1.135 2.836", "C 0.423 2.297 2.193", "C -0.182 3.344 3.080", "O 0.747 2.482 1.029", "O -1.394 1.172 -1.815", "O -0.585 -2.185 -3.530", "O -2.234 -1.279 -1.760", "H 1.151 1.372 -0.266", "H 3.278 -0.663 1.005", "H 1.950 -2.586 -1.786", "H 0.096 -2.107 2.362", "H -1.149 -0.127 1.368", "H -0.919 -3.124 0.122", "H -1.836 -1.704 -0.862", "H 0.516 4.193 3.143", "H -0.396 2.961 4.086", "H -1.111 3.702 2.609", "H -1.986 -0.290 -1.747", "H -0.441 1.054 -1.589", "H 0.224 -1.984 -2.999", "H -0.528 -1.617 -4.314", "H -1.750 1.737 -1.111", "H -1.668 -1.666 -2.516"], "saddle 2": ["O 1.000 0.824 -1.021", "Si 1.469 -0.642 -0.387", "O 3.072 -0.687 0.041", "O 1.472 -1.586 -1.769", "Si -0.210 -1.199 1.248", "O -1.105 -2.427 0.297", "O 0.954 0.146 1.683", "O 0.649 1.228 2.775", "C 0.474 2.414 2.218", "C 0.161 3.480 3.234", "O 0.559 2.640 1.014", "O -1.670 0.933 -1.828", "O -0.475 -2.258 -3.556", "O -2.228 -1.585 -1.802", "H 0.871 1.494 -0.303", "H 3.262 -0.362 0.934", "H 1.993 -2.402 -1.728", "H 0.024 -2.037 2.454", "H -1.413 -0.330 1.331", "H -0.614 -3.238 0.088", "H -1.790 -1.961 -0.925", "H 0.088 3.077 4.252", "H -0.788 3.959 2.951", "H 0.954 4.241 3.191", "H -2.091 -0.571 -1.778", "H -0.712 0.936 -1.589", "H 0.288 -1.963 -2.999", "H -0.474 -1.677 -4.332", "H -2.105 1.451 -1.133", "H -1.615 -1.896 -2.562"], "the products' complex": ["O -0.827 3.863 0.964", "Si -0.877 2.412 0.214", "O -1.930 1.482 1.044", "O -1.394 2.647 -1.315", "Si 1.901 1.156 -0.597", "O 1.489 0.062 -1.756", "O 0.584 1.686 0.227", "O -0.783 -0.465 2.486", "C -0.164 -1.397 1.972", "C 1.040 -2.031 2.601", "O -0.487 -1.912 0.800", "O -1.101 0.292 -2.675", "O -2.425 -0.859 -0.534", "O 1.455 -2.509 -1.126", "H -0.286 4.570 0.579", "H -1.553 0.770 1.624", "H -1.368 1.863 -1.917", "H 2.810 0.530 0.386", "H 2.519 2.306 -1.289", "H 1.521 -0.914 -1.526", "H -0.137 0.154 -2.513", "H 0.993 -3.125 2.509", "H 1.930 -1.688 2.048", "H 1.129 -1.730 3.652", "H -2.018 -0.565 -1.383", "H -1.241 0.175 -3.627", "H -1.277 -1.453 0.327", "H -2.602 -0.023 -0.059", "H 2.283 -2.827 -0.734", "H 0.817 -2.469 -0.383"]}, "run_times": ["search by a learned potential (OrbMol-v2) plus a model of solvation (30 atoms): 990 s on 32 vCPUs (AMD EPYC).", "convergence of saddles, with the descents to their ends, by B3LYP-D4 in C-PCM water, in PySCF, 14 runs (30 atoms): 134 to 4,945 s each on 16 vCPUs (AMD EPYC, Intel Xeon).", "relaxation of the lowest candidates by B3LYP-D4 in C-PCM water, in PySCF, 3 runs (30 atoms): 594 to 973 s each on 16 vCPUs (AMD EPYC, Intel Xeon).", "vibrations by B3LYP-D4 in C-PCM water, in PySCF, 5 runs (30 atoms): 728 to 980 s each on 32 vCPUs (AMD EPYC, Intel Xeon).", "def2-TZVPD single points in PySCF, in four functionals in SMD water, and in ωB97M-V also in C-PCM and a vacuum, 10 runs (30 atoms): 742 to 975 s each on 8 vCPUs (AMD EPYC, Intel Xeon).", "search by a learned potential (OrbMol-v2) plus a model of solvation, 3 runs (12 to 18 atoms): 32 to 634 s each on 16 vCPUs (AMD EPYC, Intel Xeon).", "relaxation of the lowest candidates by B3LYP-D4 in C-PCM water, in PySCF, 5 runs (8 to 18 atoms): 30 to 246 s each on 4 vCPUs (AMD EPYC).", "vibrations by B3LYP-D4 in C-PCM water, in PySCF, 3 runs (8 to 12 atoms): 50 to 258 s each on 4 vCPUs (AMD EPYC).", "vibrations by B3LYP-D4 in C-PCM water, in PySCF, 2 runs (13 to 18 atoms): 92 to 214 s each on 16 vCPUs (AMD EPYC).", "search by a learned potential (OrbMol-v2) plus a model of solvation, 2 runs (8 to 9 atoms): 22 to 279 s each on 4 vCPUs (AMD EPYC).", "def2-TZVPD single points in PySCF, in four functionals in SMD water, and in ωB97M-V also in C-PCM and a vacuum, 5 runs (8 to 18 atoms): 44 to 325 s each on 4 vCPUs (AMD EPYC)."]}